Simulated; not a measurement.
{"formula": "Ba3Ir2O9", "space_group": "R-3c", "property": "orbital make-up of the electronic states", "method": {"name": "r²SCAN, with Löwdin's projections of the states", "program": "our DFT code", "known_error": "In our tests on 61 crystals, our DFT code and VASP agreed within 0.05 eV on a centre and 1 point on a share nine times in ten, but another choice of orbitals often changes a share by 10 to 60% of itself, and typically moves a centre by 0.1 eV, or by 0.3 for an early metal's d and 0.7 for a metal's p."}, "notes": ["Our DFT code projects the states on free atoms' orbitals, made orthogonal by Löwdin's method, and our own script averages over energy, so counts and shares are approximate.", "A shell's centre is the mean energy of the middle 80% of its filled states, over all its element's atoms, and its marks are the means around their 10% and 90% points. Its count includes its share of the bonds, so a formally empty shell has one too.", "What a shell has below the lowest energy that is counted, as in the 2s bands of N, O and F, is left out, so its count can be short.", "Energies are from the valence-band top, and states are counted down to −12 eV, or −17 for Ba 5p. A shell may have gaps between its marks, so its centre is a mean and needn't be a level. Weight in a distant band can pull a mark far out, and the centre too.", "The shares of the highest filled and the lowest empty state are means over any states that are degenerate with them. Those within 0.3 eV can differ, since a flatter band nearby can outweigh that state.", "The rest of the states lies in shells that aren't named, such as most elements' outer s, or in no orbital, as between the atoms. Most metals' empty p shells aren't projected on, so their neighbours' counts and shares take in part of that weight.", "The empty d shell of Ba is projected on for the shares, and not for the counts.", "The d shell of Ba is wide enough to take in part of the neighbours' states, so its weight in the filled states can be too high.", "These states are calculated without spin–orbit coupling, which would split Ba 5p and Ir 5d.", "The remaining notes are on the crystal's structure and ground state.", "With spin–orbit coupling a gap in r²SCAN is usually too narrow, so it needn't be nearer the real one than the gap without.", "The magnetic orders were compared without spin–orbit coupling, which is strong on Ir, and can change which is lowest.", "r²SCAN can choose the wrong magnetic order, or give one to a crystal that really has none."], "caution": "The crystal's structure or ground state is in some doubt; see the notes after the results.", "values": {"filled_shells": {"Ba 5p": {"electrons_per_atom": 5.9, "centre_eV": -11.34, "lower_mark_eV": -11.6, "upper_mark_eV": -10.3}, "Ir 5d": {"electrons_per_atom": 6.1, "centre_eV": -4.92, "lower_mark_eV": -6.7, "upper_mark_eV": -0.2}, "O 2p": {"electrons_per_atom": 5.0, "centre_eV": -3.05, "lower_mark_eV": -6.2, "upper_mark_eV": -0.9}}, "shares_within_0.3_eV_of_the_valence_band_top_percent": {"O 2p": 57, "Ir 5d": 38, "Ba 5d": 3, "the rest": 2}, "shares_within_0.3_eV_of_the_conduction_band_bottom_percent": {"O 2p": 48, "Ir 5d": 45, "Ba 5d": 4, "the rest": 3}, "shares_of_the_highest_filled_state_percent": {"O 2p": 62, "Ir 5d": 34, "Ba 5d": 2, "the rest": 2}, "shares_of_the_lowest_empty_state_percent": {"Ir 5d": 47, "O 2p": 45, "Ba 5d": 5, "the rest": 3}}, "structure": {"cell": {"a": 10.042, "c": 14.025}, "sites": [["Ba", "18e", 0.3361, 0, 0.25], ["Ir", "12c", 0, 0, 0.1498], ["O", "18e", 0.852, 0, 0.25], ["O", "36f", 0.0013, 0.1635, 0.4127]], "relaxed_in": "r²SCAN", "starting_structure": "a calculated one from the Alexandria database"}, "ground_state": {"method": "r²SCAN", "program": "our DFT code", "energy_above_hull_meV_per_atom": 0, "magnetic_order": "antiferromagnetic"}, "notes_on_the_results": {"notes": ["The highest energy at which Ba 5p holds most of the states is −11.05 eV, and the next band begins 4.00 eV above that.", "The remaining notes are on the crystal's structure and ground state.", "Without a U, the gap in r²SCAN of a compound with moments on an open d shell can be several times too narrow."]}, "run_times": {"this_property": ["Our DFT code, r²SCAN single point with density of states, 2 runs (28 atoms, 4×4×4 k-mesh, 8×8×8 k-mesh for the density of states, spin-polarised): 2.2 to 2.4 min each on 16 vCPUs (AMD EPYC).", "Of these, the runs added for the analysis of the shells (methods run: r²SCAN) used 38 vCPU-minutes.", "Of these, the runs added for the analysis of the band edges (methods run: r²SCAN) used 35 vCPU-minutes.", "A calculation may also rest on runs that weren't added for it."]}}